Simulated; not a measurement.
{"formula": "Gd0.625Y0.375VO4", "space_group": "I4_1/amd", "property": "random alloy", "of": {"alloy": "Gd1-xYxVO4", "x": 0.375}, "method": {"name": "r²SCAN on a special quasirandom cell of 96 atoms, at 0 K and without the entropy of mixing; the gap is HSE06's without spin–orbit coupling, from that cell's highest filled level to its lowest empty one", "program": "The DFT code, and icet 4.0 for the arrangement"}, "notes": ["The gap is that of one small arrangement, whose outermost levels may lie on a few atoms, so it can differ in a larger cell.", "In our tests two codes' mixing energies differed by up to 1.3 meV per atom, which here would be 0.03 eV in the interaction parameter.", "r²SCAN can choose the wrong magnetic order for an end member, or give one to a crystal that really has none.", "The distances are means over each shared site's 8 nearest atoms.", "The formation energy is relative to ferromagnetic hcp Gd, hcp Y (ferromagnetic in r²SCAN, unlike the real metal; the moments lower that metal by about 40 meV per Y atom), bcc V and O₂ molecules."], "values": {"band_gap_eV": 4.51, "mixing_energy_meV_per_atom": 0.6, "interaction_parameter_eV_per_shared_site": 0.015, "formation_energy_eV_per_atom": -3.266, "net_spin_moment_μB_per_atom": 0.0, "mean_sizes_of_spin_moments_in_atomic_spheres_μB": {"Gd": 6.88}, "density_g_per_cm3": 5.02, "volume_Å3_per_atom": 13.58, "volume_above_vegards_law_percent": 0.0, "mean_nearest_neighbour_distances_Å": {"Gd–O": 2.4, "Y–O": 2.38}}, "structure": {"origin_choice": 2, "cell": {"a": 7.182, "c": 6.319}, "sites": [[{"Gd": 0.625, "Y": 0.375}, "4a", 0, 0.75, 0.125], ["V", "4b", 0, 0.25, 0.375], ["O", "16h", 0, 0.067, 0.2026]], "relaxed_in": "r²SCAN", "starting_structure": "one between the relaxed GdVO4 and YVO4, both begun in the structure of GdVO4, which is a measured one from the Crystallography Open Database"}, "ground_state": {"method": "r²SCAN", "program": "dft", "energy_above_hull_meV_per_atom": 1}, "notes_on_the_results": {"notes": ["The cell's spins were started in the antiferromagnetic order that was found for GdVO4. No other start was tried, so a lower state may exist, and a real alloy's spins may be disordered. The mixing energy is taken from each end member's own lowest state, which for YVO4 has no moments.", "The search for the arrangement kept half of the Y atoms on the sites of each direction of spin, as a random alloy has them on average. The cell is partly ordered, since its pairs' correlations miss a random alloy's by up to 0.31, so its mixing energy may differ from a random alloy's.", "The structure is the supercell's average, in GdVO4's symmetry, and the atoms lie up to 0.03 Å from its sites. A learned potential took the relaxation's first steps, and DFT finished it."], "on_the_method": {"known_error": "In our tests on 35 oxides of early transition metals to which it gave over 4 eV, HSE06's gap was always wider than the measured one, mostly an edge of absorption, by 1.0 eV on average."}}, "run_times": {"this_property": ["r²SCAN single point, 10 runs (spin-polarised): from 5 s (12 atoms, 4×4×4 k-mesh) to 24 s (12 atoms, 6×6×6 k-mesh) on 4 vCPUs, summing to 2.2 min.", "r²SCAN single point (96 atoms, 36 k-points, spin-polarised): 4.8 min on 16 vCPUs (Intel Xeon).", "r²SCAN relaxation, 2 runs (12 atoms, spin-polarised, 6 steps): 19 s (4×4×4 k-mesh) and 19 s (32 k-points) on 4 vCPUs (Intel Xeon).", "r²SCAN relaxation (96 atoms, 8 k-points, spin-polarised, 5 steps): 4.9 min on 16 vCPUs (Intel Xeon).", "r²SCAN single point with band energies, 3 runs (spin-polarised): from 14 s (12 atoms, 6×6×6 k-mesh, bands at 60 k-points) to 16 min (96 atoms, 36 k-points, bands at 36 k-points) on 16 vCPUs, summing to 24 min.", "r²SCAN single point with band energies (12 atoms, 6×6×6 k-mesh, bands at 4 k-points, spin-polarised): 25 s on 4 vCPUs (Intel Xeon 6975P-C).", "The learned potential PET-OMat, first guess at the structure, which DFT may not use (12 atoms): 8 s on 4 vCPUs (AMD EPYC).", "r²SCAN single point, 2 runs (12 atoms): 10 s (256 k-points) and 11 s (4×4×4 k-mesh, spin-polarised) on 4 vCPUs (Intel Xeon).", "r²SCAN relaxation (12 atoms, 4×4×4 k-mesh, 6 steps): 11 s on 4 vCPUs (Intel Xeon).", "r²SCAN single point with band energies, 3 runs (12 atoms, 4×4×4 k-mesh): from 8 s (bands at 9 k-points) to 14 s (bands at 60 k-points) on 4 vCPUs (Intel Xeon), summing to 30 s.", "The learned potential PET-OMat, relaxations of the shaken end members, with the choice of their supercell (96 atoms): 37 s on 4 vCPUs (AMD EPYC).", "icet and the learned potential PET-OMat, search for a special quasirandom structure, and its relaxation to start DFT from, 2 runs (96 atoms): 29 to 35 s each on 4 vCPUs.", "HSE06 single point with band energies (96 atoms, 8 k-points, bands at 1 k-point, spin-polarised): 9.7 min on 32 vCPUs (Intel Xeon).", "Together these used 15 vCPU-hours.", "Its runs, timed or not, include those on its pure end members."]}}